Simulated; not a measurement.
{"formula": "BaAg6F12", "space_group": "R-3m", "property": "relaxed structure and formation energy", "method": {"name": "r²SCAN", "program": "dft", "known_error": "On oxides and halides in our tests, it missed measured formation enthalpies by 0.07 eV per atom and volumes by 1% on average. Its competing phases and elements may have used any of our builds. Put on one zero, their energies agreed within 0.13 meV per atom in nine of ten, but about one magnetic run in fifty ended in another state."}, "notes": ["A learned potential took the relaxation's first steps, and DFT finished it. No distortion of lower symmetry was looked for, except any that an order of spins or orbitals brings, so the crystal may be unstable against one.", "The hull is built from a list of measured and predicted phases of these elements, in the same method. Most of those were relaxed by a learned potential and then loosely by DFT, which in a few left the potential's cell as it was.", "In our tests the cohesive energies of 22 transition metals missed by 0.4 eV per atom on average, and a compound carries its elements' errors in proportion.", "A label such as F1 counts that element's sites, in the structure's order.", "The formation energy is relative to fcc Ag, bcc Ba and F₂ molecules.", "Our list of phases has no other structure of this formula, so none was compared.", "r²SCAN can choose the wrong magnetic order, or give one to a crystal that really has none."], "caution": "Some of these results are doubtful; see the notes after them.", "structure": {"cell": {"a": 11.187, "c": 7.666}, "sites": [["Ag", "18h", 0.1249, 0.8751, 0.6556], ["Ba", "3a", 0, 0, 0], ["F", "18f", 0.2468, 0, 0], ["F", "18h", 0.0824, 0.9176, 0.3244]], "relaxed_in": "r²SCAN", "before_relaxation": {"source": "a calculated one from the Alexandria database", "space_group": "R-3m", "cell": {"a": 11.332, "c": 8.1}, "sites": [["Ag", "18h", 0.1246, 0.8754, 0.6561], ["Ba", "3a", 0, 0, 0], ["F", "18f", 0.2464, 0, 0], ["F", "18h", 0.0827, 0.9173, 0.3231]]}}, "values": {"formation_energy_eV_per_atom": -1.734, "energy_above_hull_meV_per_atom": 16, "cohesive_energy_eV_per_atom": 3.3, "band_gap_eV": 0.13, "gap_is_direct": false, "least_direct_gap_eV": 0.33, "density_g_per_cm3": 6.07, "volume_Å3_per_atom": 14.58, "magnetic_order": "antiferromagnetic", "kind_of_order_is_decided_in_this_method": true, "net_moment_μB_per_formula_unit": 0.0, "dimensions_of_bonding": 3, "is_polar": false, "nearest_neighbours_Å": {"Ag–F": 2.14, "Ba–F": 2.76}, "neighbours": {"Ag": "7 F (4 at 2.14 to 2.15 and 3 at 2.67 to 2.98 Å) and 1 Ag at 3.17 Å [1 more F at 3.42 Å]", "Ba": "12 F (6 at 2.76 and 6 at 2.96 Å) [BaF₁₂ cuboctahedron]", "F1": "2 Ag at 2.15 Å (140° apart) and 1 Ba at 2.76 Å", "F2": "3 Ag (2 at 2.14 and 1 at 2.67 Å, the nearest two 158° apart) and 1 Ba at 2.96 Å"}, "shortest_distances_of_other_pairs_Å": {"Ag–Ba": 3.58}, "lowest_mixture_of_other_formulas": [{"formula": "Ag3F4", "space_group": "I-42d", "share_of_atoms": 0.368, "formation_energy_eV_per_atom": -1.241, "structure_is_by_analogy": true}, {"formula": "AgF2", "space_group": "Pbca", "share_of_atoms": 0.316, "formation_energy_eV_per_atom": -1.328, "structure_is_from": "the Materials Project"}, {"formula": "BaAgF4", "space_group": "I4/mcm", "share_of_atoms": 0.316, "formation_energy_eV_per_atom": -2.764, "structure_is_from": "OQMD"}], "energy_above_that_mixture_meV_per_atom": 16}, "notes_on_the_results": {"notes": ["Through its 7 F, Ag shares faces with 1 Ag and 1 Ba, edges with 2 Ag and 1 Ba, and corners with 10 Ag and 1 Ba. Through its 12 F, Ba shares faces with 6 Ag, edges with 6 Ag, and corners with 6 Ag.", "The relaxed crystal is itself among the listed phases, one from Alexandria.", "The band gap is indirect, from a point near k = (0.37, 0.31, 0.22) to Γ. The least direct gap lies at a point near k = (0.04, 0.04, 0). Here k is in the reciprocal axes of the conventional cell.", "In r²SCAN, a gap as narrow as this crystal's is often half the real one, or less."]}, "run_times": {"relaxation_and_ground_state": ["The learned potential PET-MAD, first guess at the structure, which DFT may not use (19 atoms): 11 s on 4 vCPUs (Intel Xeon).", "r²SCAN single point, 3 runs (19 atoms): from 14 s (5×5×5 k-mesh, light settings) to 19 s (32 k-points, spin-polarised) on 4 vCPUs (AMD EPYC), summing to 48 s.", "r²SCAN single point, 12 runs: from 8 s (19 atoms, 5×5×5 k-mesh, spin-polarised, light settings) to 57 s (19 atoms, 175 k-points, spin-polarised) on 16 vCPUs (AMD EPYC), summing to 4.7 min.", "r²SCAN relaxation (19 atoms, 175 k-points, 6 steps): 16 s on 16 vCPUs (AMD EPYC).", "r²SCAN single point with band energies, 3 runs (19 atoms, 175 k-points, spin-polarised): from 42 s (bands at 19 k-points) to 84 s (bands at 154 k-points) on 16 vCPUs (AMD EPYC), summing to 3.2 min.", "Together these used 2.3 vCPU-hours."]}}